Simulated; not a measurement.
{"fragment": "CCC", "formula": "C3", "face": "ZrSi₂(021)", "about": "Part of a network of reactions for the thermal atomic layer deposition of ZrSi2 on itself. The slab was cut from the crystal at rev-vdW-DF2's lattice (a = 3.698, b = 14.789, c = 3.674 Å), and is 8.9 Å thick, with its lowest 56% of atoms held and Si outermost. In rev-vdW-DF2 it had the lowest surface energy, by only 2.8%, of 36 endings of 9 low-index faces that aren't polar, each in its smallest cell, at chemical potentials midway between those of the film's equilibria with its two neighbouring solids. In rev-vdW-DF2's tests of this slab with Cl, CO and an adatom, a finer k-mesh than the energies' moved an energy of adsorption by up to 0.02 eV (1.3%), a wider cell (where the site was the same) by 0.03 eV (2.3%), and more held layers by 0.10 eV (7.1%), where the percentages are of those energies' mean size. By rev-vdW-DF2's static energies this ending would take up more Si even at the film's Si-poor limit, so a lone fragment here binds to a face that would probably be partly covered.", "method": "Plane-wave PAW DFT. rev-vdW-DF2 made the structures and vibrations, from starts that learned potentials proposed, and r²SCAN+rVV10, optB88-vdW and RPBE are single points on those structures. optB88-vdW is close kin to rev-vdW-DF2, so their agreement shows little, and RPBE has no dispersion, so it binds large fragments too weakly. A star marks what is adsorbed. Each fragment is alone in its cell on a clean face, where a film that grows is crowded and rough. Energies are electronic, with no zero-point energy unless they say so. The slab is Zr18Si36, with its lowest 30 atoms held, in a cell of 0.92 nm² by 22.5 Å, with a dipole correction. Its k-mesh is 2×2 shifted for structures and 3×3 for energies, which are extrapolated from a Gaussian smearing of 0.2 eV. Each energy had a search for lower electronic states. rev-vdW-DF2's also tested for a magnet, and the other methods have spin only where it found one. Free molecules and solids were relaxed in rev-vdW-DF2 too, in cells and meshes of their own, and each method has one cutoff for them and the slab. Atoms count as bonded within 1.22 times the sum of their covalent radii plus 0.1 Å, and hollows of different stacking aren't told apart. Wavenumbers are with the slab held still, so by the reduced mass the stretch of a bond to one of its atoms is too low, by up to about half where that atom is much the lighter.", "search": "The learned potential PET-MAD relaxed 112 starts, which were made by docking it at random sites. It then tried 64 changes to the lowest. Another learned potential relaxed 144 more starts. DFT relaxed 2 of the proposed structures.", "known_errors": ["Against 9 binding energies of H, O and small molecules on Ru, Rh and Ir, derived from measurements, the mean absolute error was 0.33 eV (29% of the mean size) in rev-vdW-DF2, 0.49 (43%) in r²SCAN+rVV10, 0.33 (29%) in optB88-vdW and 0.29 (25%) in RPBE. In rev-vdW-DF2, all of them were too strong. RPBE's error is mostly that of NH₃ and two alkanes, which it binds too weakly or not at all. In rev-vdW-DF2, 7 differences between them of over 0.2 eV (0.61 on average) were 25% off, and 100% had the right sign. So rev-vdW-DF2 missed our pass mark (0.2 eV and 25%, with differences under 50% off and 85% right in sign). Trends between faces are barely tested. No measured case had a halogen, a precursor or a large ligand, or was on Mo or a compound.", "No measured case had B, Si, P, a bare cluster or a C–C scission, and the error in an energy of formation grows with each atom.", "A random 75 early fragments were searched again, about three times as hard and from another seed. In rev-vdW-DF2 that found a state over 0.1 eV lower (3% of a mean formation energy) in 6 of them, by at most 0.8 eV. The larger ones among them had had about 50 to 65 starts on PET-MAD, where later ones have 112."], "first_starts_that_became_something_else_on_PET-MAD": {"cyclo[CCC]*": 5}, "formation_energy_eV": {"reaction": "3 CH4(g) → CCC* + 6 H2(g)", "rev-vdW-DF2": 4.61, "r²SCAN+rVV10": 5.15, "optB88-vdW": 4.54, "RPBE": 5.54, "range": "1.00 eV, 20% of their mean size (0.61 eV without RPBE)", "signs": "agree"}, "formation_energy_per_atom_eV": {"rev-vdW-DF2": 1.54, "r²SCAN+rVV10": 1.72, "optB88-vdW": 1.51, "RPBE": 1.85}, "in_rev-vdW-DF2": {"bonded": "C to 1 Si and 1 Zr; C to 1 Zr; C to 1 Si and 2 Zr", "bonds_to_the_slab_Å": {"C1–Si(s)": [1.79], "C1–Zr(s)": [2.44], "C2–Zr(s)": [2.35], "C3–Si(s)": [1.81], "C3–Zr(s)": [2.37, 2.47]}, "own_bonds_Å": {"C1–C2": 1.29, "C2–C3": 1.33}, "bader_charge_e": -2.38, "bader_charges_e": {"C1": -0.86, "C2": -0.4, "C3": -1.12}, "work_function_eV": {"clean": 4.95, "with_it": 5.01}, "d_band_centre_of_the_bonded_atoms_when_clean_eV": 1.31, "largest_move_of_a_slab_atom_Å": 0.32, "wavenumbers_cm-1": "219 308 328 433 456 568 591 1305 1777", "poses_and_their_eV_above_it_on_the_structures_mesh": [["C to 1 Si and 1 Zr; C to 1 Zr; C to 1 Si and 2 Zr", 0.0], ["C to 1 Si and 1 Zr; C to 1 Zr; C to 2 Si and 1 Zr", 0.9]], "structure_Å": "C1 0.00 0.00 0.81; C2 -0.29 1.25 0.96; C3 -0.69 2.46 0.57; Zr(s) -1.44 0.73 -1.02; Si(s) 0.85 -0.93 -0.47; Zr(s) 0.54 3.69 -1.03; Si(s) -2.18 3.41 0.15"}, "run_times": ["a search for a fragment's poses with the learned potential PET-MAD (57 atoms): 341 s on 16 vCPUs (AMD EPYC).", "relaxations with a learned potential, and not DFT (57 atoms): 19 s on one shared H100.", "rev-vdW-DF2 relaxation of a slab, 3 runs (54 to 57 atoms): 18 to 176 s each on 16 vCPUs (AMD EPYC, Intel Xeon).", "rev-vdW-DF2 single point on a slab, with a search for lower electronic states, 3 runs (54 to 57 atoms): 11 to 236 s each on 16 vCPUs (AMD EPYC, Intel Xeon).", "r²SCAN+rVV10 single point on a slab, with a search for lower electronic states, 2 runs (54 to 57 atoms): 40 to 49 s each on 16 vCPUs (AMD EPYC).", "optB88-vdW single point on a slab, with a search for lower electronic states, 2 runs (54 to 57 atoms): 30 to 50 s each on 16 vCPUs (Intel Xeon).", "RPBE single point on a slab, with a search for lower electronic states, 2 runs (54 to 57 atoms): 12 to 37 s each on 16 vCPUs (AMD EPYC, Intel Xeon).", "rev-vdW-DF2 force constants of an adsorbate by finite differences in the DFT code (57 atoms): 191 s on 16 vCPUs (Intel Xeon)."]}